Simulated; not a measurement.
{"formula": "ScPt", "space_group": "Pm-3m", "property": "the formation energy and the cohesive energy", "method": {"name": "the RPA on formation and cohesion, starting from the crystal as relaxed in r²SCAN", "program": "VASP 6.6.1", "as_run": ["VASP calculated the energy by the RPA, with exact exchange, on r²SCAN's orbitals, for the structure that r²SCAN relaxed, and moved no atom."], "by_quantity": ["formation energy, cohesive energy: RPA"], "in_general": "Exact exchange plus correlation in the random-phase approximation (RPA), on r²SCAN's orbitals, for the relaxed crystal, its elements and most free atoms, without vibrations. It takes metals and magnets. In our tests it missed 41 measured formation enthalpies by 0.05 eV per atom on average, and r²SCAN by 0.07. Twelve light insulators' cohesive energies were 0.1 to 0.4 eV per atom below the measurements in Goldzak et al. (2022). VASP gives the exchange and correlation energies. In a second check, our DFT code repeats them for the crystal and most elements, but no free atom. Our own scripts combine and extrapolate runs with several cutoffs, k-meshes, boxes and frozen cores.", "caveats": ["The error is judged from the changes with the k-mesh and from tests against a second program. The cohesive energy's error also has an allowance for the free atoms, which is largest, and partly a guess, for an open d shell. Both errors leave out the RPA's own error.", "The RPA's orbitals, r²SCAN's and not PBEsol's, were chosen here partly because they matched measured energies and volumes slightly better, in tests that may have included this crystal."]}, "notes": ["VASP calculated the energy by the RPA, with exact exchange, on r²SCAN's orbitals, for the structure that r²SCAN relaxed, and moved no atom.", "The error is judged from the changes with the k-mesh and from tests against a second program. The cohesive energy's error also has an allowance for the free atoms, which is largest, and partly a guess, for an open d shell. Both errors leave out the RPA's own error. Between two forms of one formula the elements cancel, which usually leaves an error of 0.01 to 0.025 eV per atom. The calculations went as far as 216 k-points for ScPt."], "structure": {"cell": {"a": 3.285}, "sites": [["Sc", "1a", 0, 0, 0], ["Pt", "1b", 0.5, 0.5, 0.5]], "relaxed_in": "r²SCAN", "starting_structure": "a measured one from the Crystallography Open Database"}, "values": {"formation_energy_by_the_RPA_in_eV_per_atom": -1.26, "cohesive_energy_by_the_RPA_in_eV_per_atom": 6.02}, "notes_on_the_results": {"notes": ["Formation energy by the RPA: −1.26 ± 0.04 eV per atom, from hcp Sc (space group P6_3/mmc) and fcc Pt (space group Fm-3m), whose energies were found beforehand. Solid Sc and Pt are as r²SCAN+rVV10 relaxed them.", "r²SCAN itself gives a formation energy of −1.304 eV per atom. From the RPA's forms of the elements, without the false moments that it gives metallic Sc, it would give about −1.32.", "Cohesive energy by the RPA: 6.02 ± 0.19 eV per atom, from free atoms, without zero-point motion. For comparison, it gives 3.9 ± 0.3 for hcp Sc and 5.6 ± 0.3 for fcc Pt, in eV per atom.", "r²SCAN itself gives a cohesive energy of 6.16 eV per atom. All of these leave out spin–orbit coupling, which lowers a free atom of Pt, whose shell is open. That alone would make a measured cohesive energy lower, by up to about 0.28 eV per atom."], "on_the_method": {"uncertainty_of_the_calculation": {"formation energy": "0.04 eV per atom", "cohesive energy": "0.19 eV per atom"}}}, "run_times": {"this_calculation": ["Choice of k-meshes: 1 s on 4 vCPUs (Intel Xeon).", "VASP, r²SCAN ground state (2 atoms, 18×18×18 k-mesh): 42 s on 16 vCPUs (AMD EPYC).", "VASP, RPA@r²SCAN total energy with its ground state (2 atoms, 4×4×4 k-mesh, 460 eV cutoff, all bands, 307 eV response cutoff): 4.7 min on 16 vCPUs (AMD EPYC).", "VASP, RPA@r²SCAN total energy at reduced cutoffs with its ground state, 3 runs (2 atoms, 380 eV cutoff, bands to 206 eV, 140 eV response cutoff): from 47 s (4×4×4 k-mesh) to 3.2 min (6×6×6 k-mesh) on 16 vCPUs, summing to 5.3 min.", "Together these used 2.9 vCPU-hours."]}}